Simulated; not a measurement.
{"formula": "SnP2O6", "space_group": "Cc", "property": "spin–orbit splittings at the band edges", "method": {"name": "r²SCAN with spin–orbit coupling", "program": "dft", "known_error": "In our tests on 11 semiconductors with no atom heavier than tellurium, r²SCAN's split-off energies were typically 5% under the measured ones (in Carrier and Wei, arXiv:cond-mat/0403409), while its gaps are usually too narrow, and its spin splittings have had only one test against measurement (Sakano et al., arXiv:1205.3005)."}, "notes": ["The bands, and so the gap, were made self-consistent with spin–orbit coupling, with no atom moved.", "Coordinates of k are in the reciprocal axes of the conventional cell.", "The remaining notes are on the crystal's structure and ground state.", "The gap in r²SCAN is typically 20 to 30% too narrow, by our tests."], "caution": "The crystal's structure or ground state is in some doubt; see the notes after the results.", "structure": {"cell": {"a": 12.898, "b": 6.93, "c": 8.568, "beta": 126.88}, "sites": [["Sn", "4a", 0, 0.1336, 0], ["P", "4a", 0.0762, 0.3701, 0.6307], ["P", "4a", 0.2125, 0.3552, 0.4517], ["O", "4a", 0.0268, 0.1739, 0.6203], ["O", "4a", 0.1335, 0.1961, 0.3103], ["O", "4a", 0.1542, 0.4387, 0.8542], ["O", "4a", 0.1994, 0.3562, 0.6237], ["O", "4a", 0.3547, 0.3541, 0.5487], ["O", "4a", 0.4867, 0.0241, 0.4964]], "relaxed_in": "r²SCAN", "starting_structure": "a calculated one from the Open Quantum Materials Database"}, "values": {"r²SCAN_gap_without_the_coupling_eV": 4.2, "r²SCAN_gap_with_the_coupling_eV": 4.17, "valence_top_at": "near k = (0, 0.44, 0)", "conduction_bottom_at": "near k = (1, 0.03, 0)", "valence_spin_splitting_meV": 3, "conduction_spin_splitting_meV": 5, "conduction_spin_splitting_coefficient_α_eV_Å": 0.1}, "ground_state": {"method": "r²SCAN", "program": "dft", "energy_above_hull_meV_per_atom": 27, "magnetic_order": "none"}, "notes_on_the_results": {"notes": ["Without the coupling, neither edge is a threefold level that lies clear of the other bands, so no split-off energy is given.", "Spins at the valence edge: the band's two branches lie 2.8 meV apart. The edge is a valley away from the k-points at which time reversal makes them meet, so it has no linear coefficient.", "Spins at the conduction edge: the band's two branches lie 4.8 meV apart. The edge lies 0.025 Å⁻¹ from the zone-boundary point k = (1, 0, 0), where time reversal makes them meet, and 1.5 meV lower than the band there. Near that point they part by 2αk, with a linear coefficient α of 0.10 eV Å across [2 0 −3] and next to nothing along it. The spins mix Rashba's pattern with Dresselhaus's. Their component along any one axis makes up at most 54% of their squared length, with each direction of k weighted by its splitting squared. Rashba's pattern makes up 70% of the spins' squared length, with the same weights.", "The remaining notes are on the crystal's structure and ground state.", "Another structure of this formula, one from the Materials Project in space group Pbca, lies 12 meV per atom below the crystal."]}, "run_times": {"this_property": ["r²SCAN+SOC single point with band energies (18 atoms, 36 k-points, with a search for the band edges over many further k-points): 77 s on 16 vCPUs (Intel Xeon)."]}}